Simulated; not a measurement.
{"series": "Loss of NH2 from MO(NH2)3 as a radical, in the gas", "what_changes": "the central atom, M", "about": "These values are gathered from the members' own records, and the series may have further members that aren't given here. A pair of members is compared in the methods that have both. The methods disagree on it if two put it in opposite orders, each by more than any stated margin, and it's otherwise too close to tell if one is within that margin. Signs are counted likewise. A percentage is null where the mean size is within the margin. Agreement between methods doesn't show that they're right.", "quantities": [{"quantity": "the reaction's enthalpy at 298 K, in kJ/mol", "methods_and_checks": ["Single points, in Gaussian bases, on PBE0-D3(BJ) structures, with shared vibrational and spin–orbit terms. CCSD(T) is in a triple-zeta basis, with MP2's correction to quadruple zeta. A member may never have been made. The check that follows covers only the members that are marked as within it. On 30 measured transition metals' bond enthalpies (nearly all to F, Cl or methyl, and none of them to Zr or Hf), ωB97M-V is off by a mean of 18 kJ/mol (4.8%), and passes the marks that were set beforehand."], "members": [{"member": "VO(NH2)3", "ωB97M-V": 286.8, "PBE0-D3(BJ)": 291.9, "r²SCAN-D4": 315.3, "ωB97M(2)": 324.5, "CCSD(T)": 311.7}, {"member": "NbO(NH2)3", "ωB97M-V": 391.5, "PBE0-D3(BJ)": 384.6, "r²SCAN-D4": 381.1, "ωB97M(2)": 394.3, "CCSD(T)": 388.3}, {"member": "TaO(NH2)3", "note": "In PBE0-D3(BJ), TaO(NH2)3 keeps 1 stray imaginary mode, of up to 79i cm⁻¹, which pushing the atoms that way didn't remove.", "ωB97M-V": 428.2, "PBE0-D3(BJ)": 418.4, "r²SCAN-D4": 412.6, "ωB97M(2)": 430.9, "CCSD(T)": 424.1}], "agreement": {"margin": 4.0, "all methods": {"on_each_member's_sign": {"agree": 3, "disagree": 0}, "on_each_pair's_order": {"agree": 3, "disagree": 0}}, "PBE0-D3(BJ) against ωB97M-V": {"on_each_member's_sign": {"agree": 3, "disagree": 0}, "on_each_pair's_order": {"agree": 3, "disagree": 0}, "mean_difference": -3.87, "mean_absolute_difference_as_percent_of_the_mean_size": 2.0, "mean_absolute_difference_in_changes_between_members_as_percent_of_their_mean_size": 10.5}, "r²SCAN-D4 against ωB97M-V": {"on_each_member's_sign": {"agree": 3, "disagree": 0}, "on_each_pair's_order": {"agree": 3, "disagree": 0}, "mean_difference": 0.833, "mean_absolute_difference_as_percent_of_the_mean_size": 4.9, "mean_absolute_difference_in_changes_between_members_as_percent_of_their_mean_size": 31.2}, "ωB97M(2) against ωB97M-V": {"on_each_member's_sign": {"agree": 3, "disagree": 0}, "on_each_pair's_order": {"agree": 3, "disagree": 0}, "mean_difference": 14.4, "mean_absolute_difference_as_percent_of_the_mean_size": 3.9, "mean_absolute_difference_in_changes_between_members_as_percent_of_their_mean_size": 24.8}, "CCSD(T) against ωB97M-V": {"on_each_member's_sign": {"agree": 3, "disagree": 0}, "on_each_pair's_order": {"agree": 3, "disagree": 0}, "mean_difference": 5.87, "mean_absolute_difference_as_percent_of_the_mean_size": 2.9, "mean_absolute_difference_in_changes_between_members_as_percent_of_their_mean_size": 20.5}}}, {"quantity": "the length of the bond that breaks, in Å", "methods_and_checks": ["Relaxed in PBE0-D3(BJ), in the DFT code. On 33 measured gas-phase bond lengths, PBE0-D3(BJ) is off by a mean of 0.009 Å (0.5%), and passes the marks that were set beforehand."], "members": [{"member": "VO(NH2)3", "PBE0-D3(BJ)": 1.84}, {"member": "NbO(NH2)3", "PBE0-D3(BJ)": 1.987}, {"member": "TaO(NH2)3", "PBE0-D3(BJ)": 1.983}]}]}